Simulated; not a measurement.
{"formula": "MnPaO5", "space_group": "C2/c", "property": "orbital make-up of the electronic states", "method": {"name": "r²SCAN, with Löwdin's projections of the states", "program": "our DFT code", "known_error": "In our tests on 61 crystals, our DFT code and VASP agreed within 0.05 eV on a centre and 1 point on a share nine times in ten, but another choice of orbitals often changes a share by 10 to 60% of itself, and typically moves a centre by 0.1 eV, or by 0.3 for an early metal's d and 0.7 for a metal's p."}, "notes": ["Our DFT code projects the states on free atoms' orbitals, made orthogonal by Löwdin's method, and our own script averages over energy, so counts and shares are approximate.", "A shell's centre is the mean energy of the middle 80% of its filled states, over all its element's atoms, and its marks are the means around their 10% and 90% points. Its count includes its share of the bonds, so a formally empty shell has one too.", "What a shell has below the lowest energy that is counted, as in the 2s bands of N, O and F, is left out, so its count can be short.", "Energies are from the Fermi level, and states are counted down to −12 eV. A shell may have gaps between its marks, so its centre is a mean and needn't be a level. Weight in a distant band can pull a mark far out, and the centre too.", "In reality the 5f states of Pa are much changed by spin–orbit coupling and by correlation, which are left out, so their figures are only a rough guide.", "Densities of states are of both spins, and are converged to about 5%, except beside narrow peaks and in dips. Those at the Fermi level are averaged over about 0.1 eV, so beside a steep edge they take in its tail.", "The rest of the states lies in shells that aren't named, such as most elements' outer s, or in no orbital, as between the atoms. Most metals' empty p shells aren't projected on, so their neighbours' counts and shares take in part of that weight.", "The d shell of Pa is wide enough to take in part of the neighbours' states, so its weight in the filled states and at the Fermi level can be too high.", "The remaining notes are on the crystal's structure and ground state.", "Few compounds of Pa have been made, so a missing competing phase is likelier than usual.", "Without a U, r²SCAN can turn an insulating oxide or halide with moments into a metal.", "r²SCAN can give a metal moments that are too large, or that the real one lacks, and can choose the wrong order."], "caution": "The crystal's structure or ground state is in some doubt; see the notes after the results.", "values": {"filled_shells": {"Mn 3d": {"electrons_per_atom": 4.7, "centre_eV": -3.46, "lower_mark_eV": -5.2, "upper_mark_eV": -0.6}, "Pa 6d": {"electrons_per_atom": 1.5, "centre_eV": -3.15, "lower_mark_eV": -5.0, "upper_mark_eV": -1.2}, "Pa 5f": {"electrons_per_atom": 1.5, "centre_eV": -1.9, "lower_mark_eV": -3.9, "upper_mark_eV": -0.6}, "O 2p": {"electrons_per_atom": 4.6, "centre_eV": -2.41, "lower_mark_eV": -4.8, "upper_mark_eV": -0.5}}, "states_at_the_fermi_level_per_eV_per_atom": 0.53, "mean_states_per_eV_per_atom_in_ranges_from_the_fermi_level": {"−1.5 to 0 eV": 0.96, "−0.3 to 0 eV": 0.74, "0 to 0.3 eV": 0.37, "0 to 1.5 eV": 0.096}, "shares_at_the_fermi_level_percent": {"O 2p": 76, "Mn 3d": 18, "Pa 5f": 3, "the rest": 2}, "states_at_the_fermi_level_per_eV_per_atom_of_its_element": {"Mn 3d": 0.66, "Pa 6d": 0.018, "Pa 5f": 0.11, "O 2p": 0.56}}, "structure": {"cell": {"a": 8.557, "b": 6.289, "c": 7.311, "beta": 115.12}, "sites": [["Mn", "4a", 0, 0, 0], ["Pa", "4e", 0, 0.4534, 0.25], ["O", "4e", 0, 0.0695, 0.25], ["O", "8f", 0.0161, 0.2914, 0.9711], ["O", "8f", 0.2382, 0.0298, 0.6226]], "relaxed_in": "r²SCAN", "starting_structure": "a calculated one from the Alexandria database"}, "ground_state": {"method": "r²SCAN", "program": "our DFT code", "energy_above_hull_meV_per_atom": 202, "magnetic_order": "ferromagnetic", "kind_of_order_is_decided_in_this_method": false}, "notes_on_the_results": {"notes": ["Within 1.5 eV of the Fermi level the density of states, per eV and atom and averaged over about 0.1 eV, is highest (1.07) at −1.40 eV. Unaveraged, it is under 0.002, as in a gap or a very light band, from about +0.43 to +1.58 eV.", "The remaining notes are on the crystal's structure and ground state.", "The magnetic order is undecided, since the lowest states are too close to rank with confidence."]}, "run_times": {"this_property": ["Our DFT code, r²SCAN single point with density of states (14 atoms, 294 k-points, 1,960-point k-mesh for the density of states, spin-polarised): 2.5 min on 16 vCPUs (Intel Xeon)."]}}